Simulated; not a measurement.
{"material": "V₃Si on AlP(001)", "family": "semiconductors under one contact", "design": {"semiconductor": "AlP", "face": "(001)", "contact": "V3Si"}, "name": "V₃Si on AlP(001)", "semiconductor": "AlP", "semiconductor_face": "(001)", "contact": "V3Si", "contact_structure": "A15", "contact_space_group": "Pm-3n", "spin": "none, so any magnetic order is left out", "terminating_element": null, "segregated_element": null, "method": "Periodic cells of alternating semiconductor and contact, each with two interfaces and its own orientation of the contact, which takes the strain. The learned potential PET-MAD chose each cell's endings and arrangement. Our DFT code then relaxed all but the semiconductor's middle in r²SCAN (PAW, 480 eV). A barrier joins r²SCAN's Fermi level to the bulk's HSE06 band edges through the electrostatic potential in that middle, with spin–orbit coupling in the valence edge. It and the interface energy are means of the cell's two interfaces. The interface energy is against the bulk semiconductor and the strained contact, whose strain energy is the learned potential's, at the chemical potentials given, which are in the middle of any range that is left free, and against the pure element for any added atoms. That with no reservoir has each cell at the potentials that favour it least, of those that the two crystals allow. A relaxation has settled once its forces are under 0.12 eV/Å and the next step promises under 0.03 eV, or once they are under 0.35 eV/Å and two steps have gained under 0.03 eV.", "check_against_measurements": {"summary": "The calculated electron barriers were compared with 84 published values, for cleanly laid metals and a few silicides on 16 semiconductors, and their difference between two semiconductors under one contact was 0.42 eV off (root mean square), or 0.38 eV without two partly finished cases. Diamond, SiC, GaN and ZnO were then set aside, as their barriers had been 0.6 to 1.2 eV off in separate checks of changing the contact, and on the other eleven it was 0.30 eV off, against 0.58 eV for predicting none, with barriers that were 0.16 eV too low on average, and nearly 0.4 eV on ZnS, ZnTe and CdTe. The difference between two contacts on one III–V crystal was worse than predicting none, and so was that between two nitrides or other such compounds on Si or Ge. On Ge, counting a later comparison, six of the seven contacts that were calculated under 0.35 eV measure 0.49 to 0.60. The ordered alloys, InAs, GaSb, AlSb, AlP, BP, BAs, BeTe, CdSe, the polar faces of CdS, compound contacts on any of these but Si and Ge, hole barriers, interface energies and the effect of changing the face are unchecked.", "properties": {"electron barrier": {"bar": "missed, with an error in a change of 0.42 eV, against a bar of 0.40 and 1.50 for predicting no change, once two partly finished cases are counted", "least_change_taken_as_resolved": "0.45 eV"}}, "failed": {"a barrier's change between two contacts on one III–V crystal": "an error in a change of 0.22 eV, against a bar of 0.40 and 0.17 for predicting no change", "a barrier's change between two nitrides or other such compounds on Si or Ge": "an error in a change of 0.36 eV, against a bar of 0.40 and 0.26 for predicting no change"}}, "notes": ["with one cell, the barrier is that of the arrangement found, and another search could give a different one", "every interface is clean and at 0 K; the search lets the outer 3 to 4 Å of each crystal mix, which for a reactive metal can take up most or all of the contact, as that may be only 11 Å thick", "the search is short and can miss the lowest arrangement, and the barriers have no image lowering or band bending", "the k-mesh is shifted to leave out the zone's centre, so states at a band's very edge aren't sampled; a negative barrier means that the Fermi level lies in the band, and its size is rough", "VASP supplied the band edges' small steps from the k-mesh to the true extrema, and the spin–orbit shift"], "caution": "Some of these results are doubtful; see the notes after them.", "electron_barrier_eV": 0.69, "hole_barrier_eV": 1.57, "hse06_band_gap_eV": 2.26, "interface_energy_J_per_m2": 0.61, "interface_energy_with_no_reservoir_J_per_m2": 1.55, "values_are": "means over the cells", "cells_without_a_result": 0, "barrier_standard_error_eV": 0.19, "barrier_standard_error_is": "from the difference between a cell's two interfaces", "chemical_potentials_against_the_elements_eV": {"Al": -0.75, "P": -0.75, "V": -0.34, "Si": -1.01}, "cells": [{"contact_face": "(110)", "contact_strains_percent": [1.3, -4.5], "area_angstrom2": 89.8, "formula": "Al49P55Si18V72", "electron_barrier_eV": 0.69, "hole_barrier_eV": 1.57, "interface_energy_J_per_m2": 0.61, "rough_electron_barriers_at_the_semiconductors_upper_and_lower_faces_from_the_field_in_its_middle_eV": [0.88, 0.5], "depth_of_the_deepest_atom_whose_bonding_differs_from_the_bulks_angstrom": 4.0, "k_mesh": [4, 2, 1], "largest_force_eV_per_angstrom": 0.099, "relaxation_settled": true, "thickest_mixed_layer_angstrom": 0.0, "contact_atoms": 90, "contact_atoms_over_3.6_angstrom_from_the_semiconductors": 54, "structure_from_the_learned_potential": {"lattice_angstrom": [[7.738, 0.0, 0.0], [0.0, 11.608, 0.0], [-1.881, -4.895, 35.855]], "species": ["Si", "Si", "Si", "Si", "Si", "Si", "V", "V", "V", "V", "V", "V", "V", "V", "V", "V", "V", "V", "V", "V", "V", "V", "V", "V", "P", "P", "P", "P", "P", "P", "Al", "Al", "Al", "Al", "Al", "Al", "Al", "P", "P", "P", "P", "P", "P", "Al", "Al", "Al", "Al", "Al", "Al", "P", "P", "P", "P", "P", "P", "Al", "Al", "Al", "Al", "Al", "Al", "P", "P", "P", "P", "P", "P", "Al", "Al", "Al", "Al", "Al", "Al", "P", "P", "P", "P", "P", "P", "Al", "Al", "Al", "Al", "Al", "Al", "P", "P", "P", "P", "P", "P", "Al", "Al", "Al", "Al", "Al", "Al", "P", "P", "P", "P", "P", "P", "Al", "Al", "Al", "Al", "Al", "Al", "P", "P", "P", "P", "P", "P", "Al", "Al", "Al", "Al", "Al", "Al", "P", "P", "P", "P", "P", "P", "P", "V", "V", "V", "V", "V", "V", "V", "V", "V", "V", "V", "V", "V", "V", "V", "V", "V", "V", "Si", "Si", "Si", "Si", "Si", "Si", "V", "V", "V", "V", "V", "V", "V", "V", "V", "V", "V", "V", "V", "V", "V", "V", "V", "V", "Si", "Si", "Si", "Si", "Si", "Si", "V", "V", "V", "V", "V", "V", "V", "V", "V", "V", "V", "V", "V", "V", "V", "V", "V", "V"], "cartesian_positions_angstrom": [[3.446, 2.754, -13.771], [7.269, 2.731, -13.753], [6.013, 10.47, -13.801], [2.121, 10.452, -13.802], [4.712, 6.601, -13.756], [0.865, 6.623, -13.74], [6.717, 5.193, -12.968], [1.538, 1.312, -13.056], [4.003, 0.287, -13.019], [1.429, 4.159, -12.976], [4.115, 9.045, -12.979], [6.609, 8.03, -12.909], [4.076, 4.67, -12.173], [6.64, 0.778, -12.188], [1.504, 8.549, -12.116], [5.361, 2.709, -11.982], [2.791, 6.642, -12.074], [0.206, 10.448, -12.14], [2.853, 2.278, -11.234], [0.134, 3.069, -11.128], [5.44, 10.043, -11.267], [5.303, 7.041, -11.189], [2.742, 10.901, -11.196], [0.233, 6.174, -11.045], [6.051, 4.721, -10.811], [2.101, 4.645, -10.77], [4.663, 0.67, -10.766], [0.894, 0.762, -10.875], [3.526, 8.605, -10.701], [7.303, 8.559, -10.612], [4.114, 3.623, -9.551], [6.45, 1.859, -9.212], [1.641, 9.501, -9.173], [1.75, 2.031, -8.866], [5.875, 9.637, -8.799], [6.496, 5.832, -8.704], [1.434, 5.807, -8.694], [5.715, 3.782, -7.629], [1.962, 11.531, -7.682], [5.956, 0.065, -7.585], [1.938, 7.784, -7.546], [5.773, 7.712, -7.469], [1.906, 3.886, -7.398], [3.912, 0.004, -6.246], [3.866, 3.872, -6.103], [3.837, 7.74, -6.13], [0.098, -0.012, -6.17], [-0.044, 3.858, -6.119], [0.009, 7.754, -6.136], [3.869, 1.935, -4.788], [3.869, 5.804, -4.788], [3.869, 9.673, -4.788], [0.0, 1.935, -4.788], [0.0, 5.804, -4.788], [0.0, 9.673, -4.788], [5.804, 9.673, -3.42], [5.804, 1.935, -3.42], [5.804, 5.804, -3.42], [1.935, 9.673, -3.42], [1.935, 1.935, -3.42], [1.935, 5.804, -3.42], [5.804, 11.608, -2.052], [5.804, 3.869, -2.052], [5.804, 7.738, -2.052], [1.935, 11.608, -2.052], [1.935, 3.869, -2.052], [1.935, 7.738, -2.052], [0.0, 7.738, -0.684], [0.0, 0.0, -0.684], [0.0, 3.869, -0.684], [3.869, 7.738, -0.684], [3.869, 0.0, -0.684], [3.869, 3.869, -0.684], [0.0, 9.673, 0.684], [0.0, 1.935, 0.684], [0.0, 5.804, 0.684], [3.869, 9.673, 0.684], [3.869, 1.935, 0.684], [3.869, 5.804, 0.684], [1.935, 5.804, 2.052], [1.935, 9.673, 2.052], [1.935, 1.935, 2.052], [5.804, 5.804, 2.052], [5.804, 9.673, 2.052], [5.804, 1.935, 2.052], [1.935, 7.738, 3.42], [1.935, 11.608, 3.42], [1.935, 3.869, 3.42], [5.804, 7.738, 3.42], [5.804, 11.608, 3.42], [5.804, 3.869, 3.42], [3.869, 3.869, 4.788], [3.869, 7.738, 4.788], [3.869, 0.0, 4.788], [7.738, 3.869, 4.788], [7.738, 7.738, 4.788], [7.738, 0.0, 4.788], [3.842, 5.809, 6.136], [3.86, 9.664, 6.243], [3.868, 1.932, 6.129], [7.741, 5.811, 6.121], [7.756, 9.663, 6.194], [7.756, 1.939, 6.154], [5.8, 5.816, 7.45], [5.794, 1.949, 7.478], [1.912, 5.795, 7.512], [1.964, 1.983, 7.519], [5.841, 9.639, 7.584], [1.906, 9.625, 7.644], [5.799, 3.894, 8.788], [5.87, 0.033, 8.911], [1.879, 0.06, 8.933], [1.934, 3.902, 8.912], [5.861, 7.669, 8.937], [1.891, 7.625, 9.046], [3.89, 0.342, 10.111], [7.709, 0.848, 10.207], [3.94, 7.093, 10.209], [3.95, 4.37, 10.201], [7.692, 6.765, 10.266], [7.676, 3.83, 10.282], [3.817, 2.332, 11.415], [0.255, 11.334, 12.319], [4.115, 11.162, 12.33], [6.645, 7.525, 12.332], [5.609, 3.775, 12.348], [2.836, 7.603, 12.378], [1.456, 3.659, 12.417], [7.353, 2.132, 12.603], [7.46, 5.254, 12.642], [4.651, 5.969, 12.659], [2.238, 1.289, 12.779], [4.826, 8.957, 12.835], [2.084, 9.846, 12.854], [4.806, 1.707, 13.584], [3.5, 3.648, 13.643], [2.193, 5.585, 13.686], [7.327, 9.433, 13.737], [0.888, 7.525, 13.775], [6.053, 11.374, 13.78], [0.942, 0.295, 14.554], [5.998, 6.989, 14.556], [3.393, 10.871, 14.573], [0.822, 3.126, 14.574], [6.129, 4.158, 14.569], [3.54, 8.016, 14.59], [2.857, 1.73, 15.317], [4.114, 5.555, 15.33], [6.682, 1.697, 15.348], [0.267, 5.587, 15.351], [5.411, 9.454, 15.386], [1.521, 9.438, 15.392], [2.183, 7.031, 16.226], [4.77, 3.176, 16.184], [7.339, 10.922, 16.227], [2.198, 4.102, 16.194], [4.761, 0.247, 16.216], [7.335, 7.967, 16.212], [7.348, 3.637, 17.014], [2.19, 11.395, 17.022], [4.763, 7.501, 17.023], [0.903, 1.705, 17.056], [3.473, 9.451, 17.083], [6.051, 5.57, 17.048], [0.899, 6.039, 17.875], [3.483, 2.176, 17.858], [6.057, 9.918, 17.891], [3.473, 5.104, 17.862], [6.058, 1.244, 17.874], [0.892, 8.983, 17.891], [5.409, 3.638, 18.712], [0.255, 11.386, 18.729], [2.832, 7.511, 18.719], [1.545, 3.635, 18.714], [4.124, 11.392, 18.728], [6.697, 7.51, 18.714], [7.343, 5.103, 19.545], [2.189, 1.244, 19.57], [4.761, 8.985, 19.568], [7.348, 2.175, 19.57], [2.194, 9.921, 19.57], [4.77, 6.036, 19.55], [4.778, 1.71, 20.395], [7.343, 9.451, 20.377], [2.189, 5.571, 20.36], [6.06, 11.387, 20.436], [0.898, 7.517, 20.402], [3.478, 3.628, 20.419], [6.059, 4.096, 21.227], [0.896, 0.25, 21.243], [3.484, 7.985, 21.219], [0.899, 3.167, 21.228], [3.483, 10.924, 21.236], [6.05, 7.04, 21.21]]}, "structure_relaxed_in_r2scan": {"lattice_angstrom": [[7.738, 0.0, 0.0], [0.0, 11.608, 0.0], [-1.886, -4.894, 35.856]], "species": ["Si", "Si", "Si", "Si", "Si", "Si", "V", "V", "V", "V", "V", "V", "V", "V", "V", "V", "V", "V", "V", "V", "V", "V", "V", "V", "P", "P", "P", "P", "P", "P", "Al", "Al", "Al", "Al", "Al", "Al", "Al", "P", "P", "P", "P", "P", "P", "Al", "Al", "Al", "Al", "Al", "Al", "P", "P", "P", "P", "P", "P", "Al", "Al", "Al", "Al", "Al", "Al", "P", "P", "P", "P", "P", "P", "Al", "Al", "Al", "Al", "Al", "Al", "P", "P", "P", "P", "P", "P", "Al", "Al", "Al", "Al", "Al", "Al", "P", "P", "P", "P", "P", "P", "Al", "Al", "Al", "Al", "Al", "Al", "P", "P", "P", "P", "P", "P", "Al", "Al", "Al", "Al", "Al", "Al", "P", "P", "P", "P", "P", "P", "Al", "Al", "Al", "Al", "Al", "Al", "P", "P", "P", "P", "P", "P", "P", "V", "V", "V", "V", "V", "V", "V", "V", "V", "V", "V", "V", "V", "V", "V", "V", "V", "V", "Si", "Si", "Si", "Si", "Si", "Si", "V", "V", "V", "V", "V", "V", "V", "V", "V", "V", "V", "V", "V", "V", "V", "V", "V", "V", "Si", "Si", "Si", "Si", "Si", "Si", "V", "V", "V", "V", "V", "V", "V", "V", "V", "V", "V", "V", "V", "V", "V", "V", "V", "V"], "cartesian_positions_angstrom": [[3.445, 2.759, -13.804], [7.299, 2.731, -13.784], [6.01, 10.479, -13.807], [2.13, 10.451, -13.81], [4.741, 6.606, -13.795], [0.874, 6.627, -13.773], [6.749, 5.181, -12.969], [1.554, 1.307, -13.037], [3.992, 0.311, -12.999], [1.444, 4.169, -12.949], [4.123, 9.033, -12.984], [6.612, 8.043, -12.913], [4.087, 4.68, -12.202], [6.655, 0.792, -12.203], [1.508, 8.551, -12.122], [5.375, 2.719, -12.052], [2.812, 6.649, -12.126], [0.224, 10.461, -12.146], [2.842, 2.27, -11.222], [0.144, 3.098, -11.115], [5.418, 10.058, -11.27], [5.297, 7.041, -11.235], [2.757, 10.903, -11.184], [0.249, 6.19, -11.06], [6.064, 4.722, -10.836], [2.136, 4.671, -10.761], [4.683, 0.687, -10.784], [0.905, 0.775, -10.871], [3.538, 8.588, -10.705], [7.304, 8.572, -10.614], [4.206, 3.524, -9.586], [6.51, 1.753, -9.282], [1.618, 9.465, -9.234], [1.818, 2.013, -8.84], [5.849, 9.635, -8.816], [6.492, 5.85, -8.733], [1.419, 5.778, -8.684], [5.686, 3.805, -7.631], [1.962, 11.51, -7.672], [5.958, 0.064, -7.587], [1.927, 7.774, -7.561], [5.773, 7.72, -7.473], [1.871, 3.876, -7.374], [3.906, 0.002, -6.251], [3.849, 3.88, -6.101], [3.833, 7.74, -6.147], [0.1, -0.016, -6.176], [-0.079, 3.851, -6.114], [0.004, 7.756, -6.147], [3.869, 1.935, -4.788], [3.869, 5.804, -4.788], [3.869, 9.673, -4.788], [0.0, 1.935, -4.788], [0.0, 5.804, -4.788], [0.0, 9.673, -4.788], [5.804, 9.673, -3.42], [5.804, 1.935, -3.42], [5.804, 5.804, -3.42], [1.935, 9.673, -3.42], [1.935, 1.935, -3.42], [1.935, 5.804, -3.42], [5.804, 11.608, -2.052], [5.804, 3.869, -2.052], [5.804, 7.738, -2.052], [1.935, 11.608, -2.052], [1.935, 3.869, -2.052], [1.935, 7.738, -2.052], [0.0, 7.738, -0.684], [0.0, 0.0, -0.684], [0.0, 3.869, -0.684], [3.869, 7.738, -0.684], [3.869, 0.0, -0.684], [3.869, 3.869, -0.684], [0.0, 9.673, 0.684], [0.0, 1.935, 0.684], [0.0, 5.804, 0.684], [3.869, 9.673, 0.684], [3.869, 1.935, 0.684], [3.869, 5.804, 0.684], [1.935, 5.804, 2.052], [1.935, 9.673, 2.052], [1.935, 1.935, 2.052], [5.804, 5.804, 2.052], [5.804, 9.673, 2.052], [5.804, 1.935, 2.052], [1.935, 7.738, 3.42], [1.935, 11.608, 3.42], [1.935, 3.869, 3.42], [5.804, 7.738, 3.42], [5.804, 11.608, 3.42], [5.804, 3.869, 3.42], [3.869, 3.869, 4.788], [3.869, 7.738, 4.788], [3.869, 0.0, 4.788], [7.738, 3.869, 4.788], [7.738, 7.738, 4.788], [7.738, 0.0, 4.788], [3.832, 5.809, 6.132], [3.848, 9.663, 6.236], [3.861, 1.931, 6.124], [7.728, 5.813, 6.119], [7.736, 9.664, 6.19], [7.747, 1.938, 6.155], [5.783, 5.825, 7.456], [5.78, 1.947, 7.487], [1.897, 5.795, 7.513], [1.96, 1.977, 7.522], [5.82, 9.647, 7.596], [1.884, 9.622, 7.639], [5.804, 3.9, 8.785], [5.825, 0.042, 8.926], [1.839, 0.052, 8.92], [1.948, 3.903, 8.905], [5.827, 7.677, 8.951], [1.849, 7.624, 9.04], [3.824, 0.334, 10.129], [7.683, 0.854, 10.215], [3.882, 7.055, 10.191], [3.968, 4.351, 10.224], [7.658, 6.733, 10.26], [7.683, 3.797, 10.27], [3.764, 2.32, 11.416], [0.259, 11.335, 12.343], [4.114, 11.158, 12.357], [6.666, 7.516, 12.354], [5.653, 3.813, 12.356], [2.872, 7.619, 12.38], [1.474, 3.629, 12.408], [7.353, 2.125, 12.581], [7.503, 5.27, 12.646], [4.66, 5.976, 12.662], [2.216, 1.243, 12.785], [4.872, 8.976, 12.83], [2.074, 9.836, 12.823], [4.809, 1.721, 13.56], [3.529, 3.649, 13.665], [2.219, 5.582, 13.665], [7.346, 9.439, 13.747], [0.925, 7.527, 13.774], [6.048, 11.369, 13.787], [0.966, 0.271, 14.558], [6.018, 7.008, 14.557], [3.392, 10.896, 14.569], [0.844, 3.136, 14.564], [6.163, 4.16, 14.562], [3.561, 8.001, 14.582], [2.861, 1.739, 15.336], [4.143, 5.562, 15.346], [6.701, 1.696, 15.359], [0.289, 5.594, 15.37], [5.419, 9.454, 15.401], [1.548, 9.43, 15.402], [2.201, 7.027, 16.219], [4.767, 3.158, 16.169], [7.336, 10.906, 16.221], [2.231, 4.128, 16.185], [4.782, 0.257, 16.198], [7.368, 7.979, 16.214], [7.365, 3.638, 16.979], [2.194, 11.385, 16.995], [4.782, 7.502, 16.99], [0.909, 1.723, 17.061], [3.483, 9.456, 17.075], [6.076, 5.567, 17.048], [0.922, 6.037, 17.888], [3.508, 2.176, 17.874], [6.073, 9.916, 17.898], [3.487, 5.118, 17.877], [6.06, 1.245, 17.88], [0.9, 8.991, 17.906], [5.424, 3.638, 18.713], [0.269, 11.393, 18.722], [2.846, 7.512, 18.718], [1.563, 3.646, 18.715], [4.134, 11.391, 18.72], [6.711, 7.508, 18.711], [7.35, 5.11, 19.538], [2.197, 1.258, 19.541], [4.77, 8.981, 19.553], [7.366, 2.172, 19.544], [2.21, 9.915, 19.542], [4.781, 6.034, 19.542], [4.792, 1.703, 20.375], [7.352, 9.455, 20.361], [2.193, 5.578, 20.361], [6.072, 11.393, 20.461], [0.906, 7.517, 20.434], [3.494, 3.637, 20.439], [6.078, 4.109, 21.241], [0.915, 0.267, 21.235], [3.506, 8.003, 21.228], [0.888, 3.173, 21.235], [3.465, 10.9, 21.241], [6.042, 7.022, 21.216]]}}], "notes_on_the_results": {"notes": ["in cell 1 the two interfaces together are rich in the semiconductor's anions, as the search could choose among a face's endings and add atoms; a real contact with fewer to draw on could have another barrier", "the search could add or remove atoms at the chemical potentials given, as if from a reservoir, and the interface energy includes what that gained; had the two crystals been their only source, with pure elements left over, the same cells would give 1.55 J/m², or less if those elements reacted in turn"]}, "run_times": ["structure search with the learned potential PET-MAD, 2 runs (194 to 243 atoms): 1,076 to 1,667 s each on 16 vCPUs (AMD EPYC).", "r²SCAN relaxation in our DFT code (194 atoms): 151 s on 16 vCPUs (AMD EPYC).", "r²SCAN single point in our DFT code (194 atoms): 932 s on 16 vCPUs (AMD EPYC)."]}